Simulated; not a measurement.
{"formula": "CsRbIn2Cl4", "space_group": "P2/m", "property": "spin–orbit splittings at the band edges", "method": {"name": "r²SCAN with spin–orbit coupling", "program": "dft", "known_error": "In our tests on 11 semiconductors with no atom heavier than tellurium, r²SCAN's split-off energies were typically 5% under the measured ones (in Carrier and Wei, arXiv:cond-mat/0403409), while its gaps are usually too narrow, and its spin splittings have had only one test against measurement (Sakano et al., arXiv:1205.3005)."}, "notes": ["The bands, and so the gap, were made self-consistent with spin–orbit coupling, with no atom moved.", "The crystal has an inversion, which with time reversal keeps every level twofold, so no band's spins are split.", "Coordinates of k are in the reciprocal axes of the conventional cell.", "The remaining notes are on the crystal's structure and ground state.", "The gap of a halide in r²SCAN+rVV10 is typically 25 to 35% too narrow, by our tests."], "structure": {"cell": {"a": 7.883, "b": 4.659, "c": 8.094, "beta": 109.92}, "sites": [["Cs", "1a", 0, 0, 0], ["Rb", "1f", 0, 0.5, 0.5], ["In", "1e", 0.5, 0.5, 0], ["In", "1g", 0.5, 0, 0.5], ["Cl", "2m", 0.2626, 0, 0.747], ["Cl", "2n", 0.2688, 0.5, 0.2639]], "relaxed_in": "r²SCAN+rVV10", "starting_structure": "a calculated one from the Alexandria database"}, "values": {"r²SCAN_gap_without_the_coupling_eV": 2.76, "r²SCAN_gap_with_the_coupling_eV": 2.75, "valence_top_at": "zone-boundary point k = (0, 0.5, 0.5)", "conduction_bottom_at": "zone-boundary point k = (0.5, 0, 0)", "valence_spin_splitting_meV": 0, "valence_spin_splitting_coefficient_α_eV_Å": 0, "conduction_spin_splitting_meV": 0, "conduction_spin_splitting_coefficient_α_eV_Å": 0}, "ground_state": {"method": "r²SCAN+rVV10", "program": "dft", "energy_above_hull_meV_per_atom": 126, "magnetic_order": "none"}, "notes_on_the_results": {"notes": ["Without the coupling, neither edge is a threefold level that lies clear of the other bands, so no split-off energy is given."]}, "run_times": {"this_property": ["r²SCAN single point, 2 runs (8 atoms): 5 s (32 k-points) and 13 s (128 k-points) on 4 vCPUs (Intel Xeon).", "r²SCAN single point with band energies, 2 runs (8 atoms, 32 k-points): 11 s (bands at 37 k-points) and 13 s (bands at 96 k-points) on 4 vCPUs (Intel Xeon).", "r²SCAN+SOC single point with band energies (8 atoms, 32 k-points, with a search for the band edges over many further k-points): 9 s on 16 vCPUs (Intel Xeon).", "Together these used 5.2 vCPU-minutes."]}}